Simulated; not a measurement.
{"formula": "SrCu3Se3", "space_group": "P6_3/m", "property": "relaxed structure and formation energy", "method": {"name": "r²SCAN", "program": "dft", "known_error": "On compounds other than oxides and halides in our tests, it missed measured formation enthalpies by 0.06 eV per atom and volumes by 1.6% on average. Its competing phases and elements may have used any of our builds. Put on one zero, their energies agreed within 0.13 meV per atom in nine of ten, but about one magnetic run in fifty ended in another state."}, "notes": ["A learned potential took the relaxation's first steps, and DFT finished it. No distortion of lower symmetry was looked for, except any that an order of spins or orbitals brings, so the crystal may be unstable against one.", "The hull is built from a list of measured and predicted phases of these elements, in the same method. Most of those were relaxed by a learned potential and then loosely by DFT, which in a few left the potential's cell as it was.", "In our tests the cohesive energies of 22 transition metals missed by 0.4 eV per atom on average, and a compound carries its elements' errors in proportion.", "The states at the Fermi level are averaged over about 0.1 eV.", "The formation energy is relative to fcc Sr (ferromagnetic in r²SCAN, unlike the real metal; the moments lower that metal by about 8 meV per Sr atom), fcc Cu and trigonal Se."], "values": {"formation_energy_eV_per_atom": -0.736, "energy_above_hull_meV_per_atom": 79, "cohesive_energy_eV_per_atom": 3.75, "band_gap_eV": 0.0, "states_at_fermi_level_per_eV_per_atom": 0.54, "unenhanced_sommerfeld_coefficient_mJ_per_K2_per_mol_of_atoms": 1.28, "density_g_per_cm3": 5.33, "volume_Å3_per_atom": 22.93, "magnetic_order": "none", "dimensions_of_bonding": 3, "is_polar": false, "nearest_neighbours_Å": {"Cu–Se": 2.42, "Sr–Se": 3.17}, "neighbours": {"Sr": "6 Se at 3.17 Å [SrSe₆ trigonal prism; 3 more Se at 3.80 Å]", "Cu": "4 Se (3 at 2.42 and 1 at 2.54 Å) [CuSe₄ tetrahedron, angles 102 to 118°]", "Se": "4 Cu (3 at 2.42 and 1 at 2.54 Å) and 2 Sr at 3.17 Å"}, "shortest_distances_of_other_pairs_Å": {"Cu–Cu": 3.13, "Sr–Cu": 3.29}, "lowest_mixture_of_other_formulas": [{"formula": "Cu3Se2", "space_group": "P-42_1m", "share_of_atoms": 0.714, "formation_energy_eV_per_atom": -0.191, "structure_is_from": "the Materials Project"}, {"formula": "SrSe", "space_group": "Fm-3m", "share_of_atoms": 0.286, "formation_energy_eV_per_atom": -2.376, "structure_is_from": "the Materials Project"}], "energy_above_that_mixture_meV_per_atom": 79}, "structure": {"cell": {"a": 9.465, "c": 4.138}, "sites": [["Sr", "2c", "1/3", "2/3", 0.25], ["Cu", "6h", 0.4092, 0.0509, 0.25], ["Se", "6h", 0.399, 0.3019, 0.25]], "relaxed_in": "r²SCAN", "before_relaxation": {"source": "a calculated one from the Alexandria database", "space_group": "P6_3/m", "cell": {"a": 9.548, "c": 4.165}, "sites": [["Sr", "2c", "1/3", "2/3", 0.25], ["Cu", "6h", 0.4112, 0.0506, 0.25], ["Se", "6h", 0.3977, 0.3001, 0.25]]}}, "notes_on_the_results": {"notes": ["Through its 6 Se, Sr shares faces with 2 Sr, edges with 9 Cu, and corners with 6 Cu. Through its 4 Se, Cu shares edges with 3 Sr and 2 Cu, and corners with 2 Sr and 8 Cu (Cu–Se–Cu 118 to 127°).", "Another structure of this formula, one from Alexandria in space group R-3, lies 25 meV per atom below the crystal. That structure has a formation energy of −0.761 eV per atom and 21.7 Å³ per atom, and is listed with 14 atoms in its primitive cell. On its own mesh of k-points, that structure's gap is zero in r²SCAN.", "No lower state came from starting with parallel or opposed spins."]}, "run_times": {"relaxation_and_ground_state": ["The learned potential PET-MAD, first guess at the structure, which DFT may not use (14 atoms): 16 s on 4 vCPUs (AMD EPYC).", "r²SCAN single point, 3 runs (14 atoms): from 22 s (144 k-points, light settings) to 34 s (54 k-points, spin-polarised) on 4 vCPUs (Intel Xeon), summing to 78 s.", "r²SCAN single point, 9 runs: from 9 s to 40 s (both of those: 14 atoms, 144 k-points, spin-polarised, light settings) on 16 vCPUs (Intel Xeon), summing to 3.3 min.", "r²SCAN relaxation (14 atoms, 144 k-points, 7 steps): 15 s on 16 vCPUs (Intel Xeon).", "r²SCAN single point with band energies (14 atoms, 250 k-points, bands at 109 k-points): 27 s on 16 vCPUs (Intel Xeon).", "Together these used 70 vCPU-minutes."]}}